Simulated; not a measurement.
{"material": "amorphous Ta₀.₈Sn₀.₂O₂.₄ on monolayer WSe₂", "family": "amorphous insulators on monolayer channels", "design": {"channel": "WSe2", "host": "Ta", "guest": "Sn", "share": 0.2, "nitrogen": 0}, "what": "one periodic stack of amorphous Ta₀.₈Sn₀.₂O₂.₄ and monolayer WSe₂, with two interfaces", "formula": "Sn7Ta28W12H8O88Se24", "method": "A stack is periodic, with one perfect trigonal prismatic sheet of 12 formula units between the two faces of a film of the insulator. The film was melted and quenched alone by the learned potential PET-MAD, with every mass set to 25 u, and four hydrogens on each face, which extra anions balance (two H₂O in an oxide). Restraints kept it within 21 Å, the anions apart, and each hydrogen on an anion near its face. That potential, with D3's dispersion, laid the sheet on the film and set the stack's height. Then r²SCAN+rVV10 relaxed its atoms for up to about eight steps at Γ, and r²SCAN at one other k-point lined up the sheet and the film's middle by the potentials at their atoms. The insulator's edges are medians over 6 cells of the glass alone, which PET-MAD quenched and r²SCAN relaxed. They are from PBE0 with 1/ε∞ of exact exchange, in one snapshot of PET-MAD's zero-point and 300 K vibrations. The sheet is cut from the 2H crystal, as r²SCAN+rVV10 relaxes that. Its edges are the free sheet's in HSE06, each moved as spin–orbit coupling moves r²SCAN's. The code is our DFT code, but for the crystal, the spin–orbit shifts and the glass's ε∞, which are VASP's.", "check_against_measurements": {"summary": "This method failed its check, against 20 barriers for holes by photoemission on MoS₂ and WS₂ of one or more layers. A change of insulator was 1.31 eV off (root mean square), where 0.5 was allowed and predicting no change gives 1.28. The values were 1.0 eV off, and the worst, one each of TiO₂ and ZnO, 2.5 eV. Three changes of channel on silica were 0.95 eV off, against 0.57. Six conduction edges by internal photoemission were from 0.4 eV too low to 1.4 eV too high. These figures are from before hydrogen was tethered to the anions in the melt. The channel's gap, which the barrier for electrons subtracts, is unchecked, as are the density, the permittivity and the bonds.", "properties": {}}, "caveats": ["The barriers rest on the dipoles of the film's faces, which the potential and the assumed amount of hydrogen set, and the standard errors leave that out. The potential feels no long-range field, and nothing keeps a film unpolarised. So a stack's barriers are for the film's middle, between faces whose own can differ by 2 eV. An insulator that is grown on a sheet may meet it quite differently, and its screening of the sheet's gap isn't included.", "A stack has a gap if r²SCAN gives it over 0.3 eV at its one k-point. The others are averaged in, and the mean is unsound if they are the majority.", "By our own rule, a cell is partly crystallised if its cations' strongest Bragg peak is over half a perfect crystal's. Glassy ones have 0.15 to 0.4 of it, and some lie between.", "The hybrid's gaps of these glasses can miss those of real films by about 2 eV either way. Silica's is 9.9 eV against a measured 8.9 (Afanas'ev and Stesmans, 2000).", "The quick quench leaves defects in some films, such as molecules of water, or silicon with under four anions."], "this_stack": {"electron_barrier_ev": 2.042, "hole_barrier_ev": 1.718, "r2scan_gap_at_one_k_point_ev": 0.09}, "mean_of_all_stacks": {"electron_barrier_ev": 0.454, "hole_barrier_ev": 3.307, "percent_with_a_gap": 93.75}, "partly_crystallised": false, "strongest_bragg_peak_of_the_cations": 0.212, "closest_pair_across_without_hydrogen": {"atoms": "Se–O", "angstrom": 2.77}, "hydrogens_on_no_anion": 0, "oxygens_with_two_or_more_hydrogens": 2, "quench_ps": 15.3, "structure_from_learned_potential": {"lattice_angstrom": [[11.424, 0.0, 0.0], [-5.712, 9.894, 0.0], [0.0, 0.0, 26.916]], "sites_fractional": [["W", 0.156, 0.6702, 0.0625], ["Se", 0.823, 0.3371, 0.0002], ["Se", 0.823, 0.3366, 0.1242], ["W", 0.3227, 0.0034, 0.062], ["Se", 0.9896, 0.6702, 0.0007], ["Se", 0.9892, 0.6704, 0.1243], ["W", 0.1556, 0.1701, 0.0621], ["Se", 0.8228, 0.8362, 0.0006], ["Se", 0.8215, 0.837, 0.1234], ["W", 0.3232, 0.5044, 0.0632], ["Se", 0.9897, 0.1704, 0.0], ["Se", 0.9886, 0.1699, 0.1234], ["W", 0.4889, 0.8368, 0.062], ["Se", 0.1576, 0.5041, 0.001], ["Se", 0.1551, 0.5032, 0.1244], ["W", 0.4902, 0.3368, 0.0625], ["Se", 0.1552, 0.0029, 0.0006], ["Se", 0.1558, 0.0037, 0.1234], ["W", 0.6559, 0.6696, 0.0622], ["Se", 0.3235, 0.3383, 0.0015], ["Se", 0.3222, 0.3358, 0.1242], ["W", 0.8222, 0.0037, 0.0618], ["Se", 0.4889, 0.6688, 0.0011], ["Se", 0.491, 0.6719, 0.1245], ["W", 0.6561, 0.1706, 0.0623], ["Se", 0.3223, 0.8365, 0.0002], ["Se", 0.3227, 0.8376, 0.124], ["W", 0.8227, 0.5032, 0.0624], ["Se", 0.4903, 0.1705, 0.0009], ["Se", 0.4886, 0.1694, 0.1242], ["W", 0.9888, 0.8365, 0.0625], ["Se", 0.6562, 0.5029, 0.0005], ["Se", 0.6563, 0.504, 0.1243], ["W", 0.9893, 0.3371, 0.062], ["Se", 0.6556, 0.0038, 0.0003], ["Se", 0.6555, 0.0037, 0.1231], ["O", 0.181, 0.0888, 0.8277], ["O", 0.4819, 0.3865, 0.4933], ["O", 0.9469, 0.9545, 0.7747], ["O", 0.3273, 0.5433, 0.5443], ["Ta", 0.2706, 0.3943, 0.7271], ["O", 0.2902, 0.775, 0.7447], ["O", 0.6542, 0.8283, 0.9064], ["O", 0.9308, 0.2395, 0.5283], ["Ta", 0.3189, 0.6592, 0.4795], ["Ta", 0.1215, 0.6926, 0.7695], ["Ta", 0.5724, 0.47, 0.7991], ["O", 0.7447, 0.1987, 0.5984], ["Ta", 0.149, 0.0205, 0.7561], ["Ta", 0.3147, 0.0246, 0.2892], ["O", 0.7377, 0.4888, 0.7799], ["O", 0.0764, 0.8746, 0.5007], ["O", 0.2397, 0.0911, 0.3368], ["O", 0.8026, 0.6863, 0.714], ["O", 0.6563, 0.0873, 0.424], ["O", 0.4675, 0.4647, 0.746], ["O", 0.5585, 0.6219, 0.6217], ["O", 0.5115, 0.5091, 0.8617], ["O", 0.355, 0.1577, 0.659], ["O", 0.3451, 0.6224, 0.8893], ["O", 0.2751, 0.7768, 0.5141], ["Ta", 0.0752, 0.0836, 0.359], ["Ta", 0.4775, 0.1262, 0.7013], ["O", 0.2514, 0.8454, 0.319], ["O", 0.0834, 0.0122, 0.4192], ["O", 0.1249, 0.5948, 0.8242], ["O", 0.203, 0.9716, 0.5915], ["Ta", 0.0482, 0.4574, 0.6638], ["O", 0.0945, 0.8335, 0.7853], ["O", 0.8549, 0.4984, 0.4603], ["O", 0.0914, 0.9492, 0.6933], ["O", 0.3829, 0.0112, 0.4605], ["Sn", 0.3798, 0.6184, 0.6185], ["O", 0.1634, 0.2794, 0.3572], ["Sn", 0.8053, 0.388, 0.3885], ["O", 0.5095, 0.7412, 0.483], ["Ta", 0.6648, 0.4493, 0.4789], ["Ta", 0.0601, 0.04, 0.4896], ["O", 0.4525, 0.4203, 0.3557], ["O", 0.7208, 0.5182, 0.5465], ["Sn", 0.5329, 0.6934, 0.8594], ["Ta", 0.5922, 0.9689, 0.2772], ["Ta", 0.7487, 0.3706, 0.5912], ["O", 0.2153, 0.0024, 0.2368], ["Ta", 0.9457, 0.3936, 0.4936], ["O", 0.4698, 0.2908, 0.8212], ["O", 0.3079, 0.2963, 0.5794], ["O", 0.5335, 0.0137, 0.7384], ["O", 0.7396, 0.7168, 0.2391], ["O", 0.7037, 0.7425, 0.5386], ["Ta", 0.2572, 0.9368, 0.5172], ["O", 0.4652, 0.2397, 0.2978], ["O", 0.5538, 0.2909, 0.5945], ["Ta", 0.2005, 0.4866, 0.8545], ["O", 0.4383, 0.7852, 0.2778], ["O", 0.5113, 0.9209, 0.3552], ["O", 0.3309, 0.4881, 0.4449], ["Ta", 0.3094, 0.2366, 0.8624], ["O", 0.026, 0.3931, 0.8871], ["O", 0.6718, 0.8486, 0.408], ["O", 0.9957, 0.5793, 0.72], ["O", 0.713, 0.1216, 0.3193], ["O", 0.9195, 0.9814, 0.8786], ["O", 0.1971, 0.2113, 0.7376], ["Ta", 0.3162, 0.4412, 0.3755], ["O", 0.7358, 0.5127, 0.6358], ["O", 0.6148, 0.3004, 0.71], ["O", 0.261, 0.114, 0.5146], ["O", 0.0163, 0.3192, 0.6217], ["O", 0.8807, 0.7891, 0.6169], ["O", 0.4865, 0.7735, 0.8038], ["O", 0.1267, 0.5121, 0.483], ["O", 0.6933, 0.6187, 0.45], ["O", 0.1913, 0.5989, 0.6321], ["O", 0.8573, 0.4022, 0.6585], ["O", 0.2203, 0.3354, 0.8777], ["Ta", 0.5702, 0.1242, 0.4745], ["O", 0.271, 0.4734, 0.7931], ["O", 0.3312, 0.0646, 0.7489], ["O", 0.1383, 0.2303, 0.48], ["Ta", 0.4908, 0.8328, 0.7387], ["O", 0.8945, 0.3078, 0.4315], ["Ta", 0.7872, 0.8069, 0.7539], ["O", 0.6857, 0.2901, 0.5162], ["Ta", 0.368, 0.1743, 0.5895], ["O", 0.4805, 0.0427, 0.259], ["O", 0.681, 0.693, 0.8068], ["O", 0.9727, 0.0883, 0.6466], ["Sn", 0.04, 0.9683, 0.6235], ["O", 0.8667, 0.9354, 0.4761], ["O", 0.6127, 0.2971, 0.4313], ["O", 0.4578, 0.809, 0.5906], ["Sn", 0.7843, 0.4956, 0.7063], ["O", 0.5075, 0.0405, 0.646], ["O", 0.001, 0.0533, 0.5583], ["Ta", 0.728, 0.0156, 0.3747], ["O", 0.1068, 0.41, 0.7213], ["Ta", 0.717, 0.6514, 0.5938], ["O", 0.6799, 0.8712, 0.7291], ["O", 0.3121, 0.7185, 0.4142], ["O", 0.9162, 0.462, 0.5578], ["O", 0.9755, 0.9982, 0.2081], ["O", 0.3109, 0.5758, 0.3378], ["O", 0.7075, 0.977, 0.2261], ["Ta", 0.5724, 0.9918, 0.5875], ["O", 0.3312, 0.1726, 0.9187], ["Ta", 0.3522, 0.7657, 0.342], ["O", 0.3072, 0.4439, 0.6619], ["O", 0.434, 0.713, 0.6872], ["O", 0.4354, 0.0568, 0.5537], ["O", 0.6137, 0.0195, 0.5169], ["Sn", 0.3065, 0.372, 0.5119], ["O", 0.7308, 0.979, 0.5996], ["Ta", 0.9013, 0.1421, 0.5915], ["Sn", 0.8293, 0.9091, 0.2581], ["O", 0.7044, 0.8961, 0.3148], ["O", 0.9125, 0.0941, 0.3791], ["Ta", 0.692, 0.7772, 0.4693], ["O", 0.9734, 0.9597, 0.3103], ["H", 0.459, 0.3049, 0.3216], ["H", 0.5582, 0.2679, 0.2909], ["H", 0.664, 0.6661, 0.2609], ["H", 0.0569, 0.0011, 0.2212], ["H", 0.7481, 0.879, 0.8944], ["H", 0.9443, 0.9924, 0.8436], ["H", 0.9924, 0.9759, 0.8942], ["H", 0.0029, 0.3085, 0.9028]]}, "structure_after_r2scan": {"lattice_angstrom": [[11.424, 0.0, 0.0], [-5.712, 9.894, 0.0], [0.0, 0.0, 26.916]], "sites_fractional": [["W", 0.1515, 0.6819, 0.0627], ["Se", 0.8174, 0.3479, 0.9999], ["Se", 0.8173, 0.3474, 0.1246], ["W", 0.3138, 0.0138, 0.0618], ["Se", 0.9829, 0.6792, 0.0005], ["Se", 0.9823, 0.679, 0.1249], ["W", 0.1516, 0.1815, 0.0621], ["Se", 0.8177, 0.8475, 0.0003], ["Se", 0.8157, 0.8472, 0.1244], ["W", 0.3137, 0.5135, 0.0633], ["Se", 0.9827, 0.179, 0.9999], ["Se", 0.9822, 0.1787, 0.1243], ["W", 0.4826, 0.8431, 0.0618], ["Se", 0.1495, 0.5137, 0.0005], ["Se", 0.1475, 0.513, 0.125], ["W", 0.4824, 0.3426, 0.0621], ["Se", 0.1477, 0.013, 0.9997], ["Se", 0.149, 0.0137, 0.1244], ["W", 0.651, 0.682, 0.062], ["Se", 0.3177, 0.3489, 0.0006], ["Se", 0.3168, 0.3461, 0.1248], ["W", 0.813, 0.013, 0.0622], ["Se", 0.4811, 0.6763, 0.0004], ["Se", 0.4837, 0.6798, 0.1252], ["W", 0.6522, 0.1825, 0.0623], ["Se", 0.3166, 0.8468, 0.9999], ["Se", 0.3177, 0.8486, 0.1244], ["W", 0.814, 0.5129, 0.0624], ["Se", 0.4838, 0.1783, 1.0], ["Se", 0.4822, 0.1778, 0.1247], ["W", 0.9828, 0.8449, 0.0628], ["Se", 0.6481, 0.5127, 0.0], ["Se", 0.6479, 0.5131, 0.1243], ["W", 0.9827, 0.345, 0.0622], ["Se", 0.648, 0.0129, 0.9996], ["Se", 0.6471, 0.0129, 0.1238], ["O", 0.1937, 0.1074, 0.8268], ["O", 0.4849, 0.3813, 0.4936], ["O", 0.9468, 0.9481, 0.7775], ["O", 0.3332, 0.5425, 0.5438], ["Ta", 0.271, 0.3912, 0.7263], ["O", 0.2916, 0.7744, 0.7432], ["O", 0.6456, 0.8069, 0.907], ["O", 0.937, 0.2372, 0.5296], ["Ta", 0.3233, 0.6567, 0.4791], ["Ta", 0.1233, 0.6937, 0.7685], ["Ta", 0.575, 0.4623, 0.7966], ["O", 0.7484, 0.1963, 0.5984], ["Ta", 0.1511, 0.0216, 0.7582], ["Ta", 0.3146, 0.0192, 0.289], ["O", 0.7442, 0.4852, 0.7791], ["O", 0.08, 0.8731, 0.5009], ["O", 0.2406, 0.0851, 0.3371], ["O", 0.7988, 0.6825, 0.7143], ["O", 0.6564, 0.0826, 0.4244], ["O", 0.4677, 0.4595, 0.7448], ["O", 0.5627, 0.6218, 0.6222], ["O", 0.4935, 0.4886, 0.8591], ["O", 0.3536, 0.1544, 0.6582], ["O", 0.3398, 0.6165, 0.8893], ["O", 0.278, 0.7728, 0.5143], ["Ta", 0.077, 0.0806, 0.3594], ["Ta", 0.4769, 0.1243, 0.7005], ["O", 0.2527, 0.8388, 0.3178], ["O", 0.0843, 0.0091, 0.4197], ["O", 0.1257, 0.5935, 0.8223], ["O", 0.2083, 0.9663, 0.592], ["Ta", 0.0521, 0.46, 0.6634], ["O", 0.1, 0.8353, 0.7873], ["O", 0.857, 0.4913, 0.4596], ["O", 0.091, 0.9466, 0.6951], ["O", 0.3832, 0.0067, 0.4608], ["Sn", 0.3834, 0.6182, 0.6181], ["O", 0.1669, 0.2763, 0.3578], ["Sn", 0.8035, 0.3745, 0.3894], ["O", 0.5139, 0.742, 0.4824], ["Ta", 0.6693, 0.4475, 0.4796], ["Ta", 0.0637, 0.0385, 0.4904], ["O", 0.4559, 0.4154, 0.3567], ["O", 0.7245, 0.5168, 0.5468], ["Sn", 0.5233, 0.679, 0.8582], ["Ta", 0.5932, 0.9651, 0.2768], ["Ta", 0.7524, 0.3687, 0.5913], ["O", 0.2168, 0.9994, 0.2364], ["Ta", 0.9492, 0.3888, 0.4941], ["O", 0.4767, 0.2861, 0.8193], ["O", 0.3113, 0.2956, 0.5792], ["O", 0.5354, 0.0128, 0.738], ["O", 0.7517, 0.7208, 0.236], ["O", 0.7046, 0.7375, 0.5384], ["Ta", 0.2594, 0.9318, 0.5178], ["O", 0.4672, 0.2334, 0.2986], ["O", 0.5569, 0.2889, 0.595], ["Ta", 0.1937, 0.4805, 0.8544], ["O", 0.4406, 0.7811, 0.2763], ["O", 0.5136, 0.9131, 0.3547], ["O", 0.3355, 0.4861, 0.4453], ["Ta", 0.3215, 0.2575, 0.8627], ["O", 0.0174, 0.3907, 0.8862], ["O", 0.6755, 0.8419, 0.4068], ["O", 0.9989, 0.5837, 0.7176], ["O", 0.713, 0.1174, 0.3199], ["O", 0.9128, 0.9831, 0.8801], ["O", 0.1939, 0.2079, 0.7347], ["Ta", 0.3204, 0.4378, 0.3759], ["O", 0.7402, 0.5121, 0.6355], ["O", 0.613, 0.2999, 0.7096], ["O", 0.2643, 0.1111, 0.5156], ["O", 0.0178, 0.3169, 0.6235], ["O", 0.8872, 0.789, 0.6165], ["O", 0.4802, 0.7627, 0.8031], ["O", 0.1296, 0.5076, 0.4833], ["O", 0.6978, 0.6161, 0.4505], ["O", 0.1945, 0.5992, 0.6306], ["O", 0.8572, 0.3973, 0.6592], ["O", 0.2109, 0.3327, 0.882], ["Ta", 0.57, 0.1204, 0.4756], ["O", 0.2675, 0.4585, 0.795], ["O", 0.3316, 0.063, 0.7487], ["O", 0.1434, 0.2289, 0.4801], ["Ta", 0.4913, 0.8312, 0.7388], ["O", 0.8972, 0.3, 0.4323], ["Ta", 0.7865, 0.8014, 0.7563], ["O", 0.6886, 0.2882, 0.5168], ["Ta", 0.3714, 0.1726, 0.5885], ["O", 0.4812, 0.0379, 0.2586], ["O", 0.6765, 0.6813, 0.8085], ["O", 0.9788, 0.0871, 0.6472], ["Sn", 0.0474, 0.9677, 0.6248], ["O", 0.8688, 0.9344, 0.4772], ["O", 0.6148, 0.2922, 0.4318], ["O", 0.4618, 0.8081, 0.59], ["Sn", 0.7872, 0.4943, 0.7057], ["O", 0.5082, 0.0394, 0.6451], ["O", 0.0064, 0.0515, 0.5593], ["Ta", 0.7285, 0.0107, 0.375], ["O", 0.113, 0.4182, 0.7216], ["Ta", 0.7212, 0.6515, 0.5943], ["O", 0.6819, 0.8694, 0.7327], ["O", 0.3143, 0.7122, 0.4135], ["O", 0.9198, 0.4597, 0.5578], ["O", 0.9801, 0.0073, 0.2081], ["O", 0.3141, 0.5701, 0.3367], ["O", 0.7091, 0.9751, 0.2252], ["Ta", 0.5779, 0.991, 0.5873], ["O", 0.3421, 0.1916, 0.9188], ["Ta", 0.3539, 0.7588, 0.3407], ["O", 0.3091, 0.4437, 0.6612], ["O", 0.4392, 0.7138, 0.6868], ["O", 0.4421, 0.058, 0.552], ["O", 0.6203, 0.0182, 0.517], ["Sn", 0.3113, 0.371, 0.5117], ["O", 0.7344, 0.9762, 0.6013], ["Ta", 0.9049, 0.1401, 0.5928], ["Sn", 0.8338, 0.9105, 0.2577], ["O", 0.7077, 0.8939, 0.3139], ["O", 0.9135, 0.0905, 0.3787], ["Ta", 0.6962, 0.7758, 0.4692], ["O", 0.9772, 0.9589, 0.3095], ["H", 0.4618, 0.2981, 0.3228], ["H", 0.5598, 0.259, 0.2919], ["H", 0.6787, 0.6642, 0.2582], ["H", 0.0611, 0.009, 0.2212], ["H", 0.7388, 0.8623, 0.8948], ["H", 0.9367, 0.9943, 0.8449], ["H", 0.9908, 0.9868, 0.8953], ["H", 0.9875, 0.3006, 0.8981]]}, "definitions": "The barrier for holes is the channel's valence edge less the insulator's, and that for electrons is the insulator's conduction edge less the channel's. By our own rule, the glass's valence edge passes over one filled level for every 20 anions, which in oxides usually puts it 0.2 to 0.7 eV under the highest, and with nitrogen can put it further. Its conduction edge passes over up to as many empty levels that are spread over fewer than ten atoms.", "run_times": ["r²SCAN and HSE06 on the channel in our DFT code, 2 runs (3 to 12 atoms): 24 to 45 s each on 16 vCPUs (AMD EPYC, Intel Xeon).", "melt, quench and vibrations of the glass with PET-MAD, 6 runs (102 atoms): 1,442 to 3,278 s each on 4 vCPUs (AMD EPYC, Intel Xeon).", "r²SCAN relaxation of the glass in our DFT code, 6 runs (102 atoms): 139 to 567 s each on 16 vCPUs (AMD EPYC).", "levels of the glass in our DFT code, once with HSE06 and twice with dielectric-dependent PBE0, 6 runs (102 atoms): 255 to 603 s each on 16 vCPUs (AMD EPYC).", "melt and quench of the film with PET-MAD, 16 runs (131 atoms): 1,231 to 3,398 s each on 4 vCPUs (AMD EPYC, Intel Xeon).", "relaxation of the sheet on the film with PET-MAD and D3, 16 runs (167 atoms): 422 to 732 s each on 4 vCPUs (AMD EPYC).", "r²SCAN+rVV10 relaxation of the stack in our DFT code, 16 runs (167 atoms): 86 to 180 s each on 16 vCPUs (AMD EPYC, Intel Xeon)."]}